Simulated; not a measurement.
{"series": "Ti(CH3CH(CH2)CH3)Cl3* → Ti(CH3C(CH2)CH3)Cl3* + H* (CH3CH(CH2)CH3 is isobutyl, C4H9), on the clean faces of conductors", "what_changes": "the face", "about": "These values are gathered from the members' own records, and the series may have further members that aren't given here. A pair of members is compared in the methods that have both. The methods disagree on it if two put it in opposite orders, each by more than any stated margin, and it's otherwise too close to tell if one is within that margin. Signs are counted likewise. A percentage is null where the mean size is within the margin. Agreement between methods doesn't show that they're right.", "quantities": [{"quantity": "the reaction's energy, in eV", "methods_and_checks": ["Plane-wave PAW DFT. rev-vdW-DF2 made the structures and vibrations, from starts that learned potentials proposed, and r²SCAN+rVV10, optB88-vdW and RPBE are single points on those structures. optB88-vdW is close kin to rev-vdW-DF2, so their agreement shows little, and RPBE has no dispersion, so it binds large fragments too weakly. A star marks what is adsorbed. Each fragment is alone in its cell on a clean face, where a film that grows is crowded and rough. Energies are electronic, with no zero-point energy unless they say so. Against 9 binding energies of H, O and small molecules on Ru, Rh and Ir, derived from measurements, the mean absolute error was 0.33 eV (29% of the mean size) in rev-vdW-DF2, 0.49 (43%) in r²SCAN+rVV10, 0.33 (29%) in optB88-vdW and 0.29 (25%) in RPBE. In rev-vdW-DF2, all of them were too strong. RPBE's error is mostly that of NH₃ and two alkanes, which it binds too weakly or not at all. In rev-vdW-DF2, 7 differences between them of over 0.2 eV (0.61 on average) were 25% off, and 100% had the right sign. So rev-vdW-DF2 missed our pass mark (0.2 eV and 25%, with differences under 50% off and 85% right in sign). Trends between faces are barely tested. No measured case had a halogen, a precursor or a large ligand, or was on Mo or a compound. In all 26 whole reactions that were checked against tabulated enthalpies (of metal halides, carbonyls and RuO₄), all four methods put the way from the gaseous precursor to the film too far uphill, by a mean 1.6 to 1.9 eV a molecule (47% to 57% of the mean size). Their spread doesn't show this error, and how it's shared among the steps is unknown."], "members": [{"member": "Al₃Ti(110)", "rev-vdW-DF2": 0.44, "r²SCAN+rVV10": 0.47, "optB88-vdW": 0.45, "RPBE": 0.71}, {"member": "γ-TiAl(110)", "rev-vdW-DF2": 0.16, "r²SCAN+rVV10": 0.2, "optB88-vdW": 0.18, "RPBE": 0.46}], "agreement": {"margin": 0.05, "all methods but RPBE": {"on_each_member's_sign": {"agree": 2, "disagree": 0}, "on_each_pair's_order": {"agree": 1, "disagree": 0}}, "all methods": {"on_each_member's_sign": {"agree": 2, "disagree": 0}, "on_each_pair's_order": {"agree": 1, "disagree": 0}}, "r²SCAN+rVV10 against rev-vdW-DF2": {"on_each_member's_sign": {"agree": 2, "disagree": 0}, "on_each_pair's_order": {"agree": 1, "disagree": 0}, "mean_difference": 0.035, "mean_absolute_difference_as_percent_of_the_mean_size": 11.7, "mean_absolute_difference_in_changes_between_members_as_percent_of_their_mean_size": 3.6}, "optB88-vdW against rev-vdW-DF2": {"on_each_member's_sign": {"agree": 2, "disagree": 0}, "on_each_pair's_order": {"agree": 1, "disagree": 0}, "mean_difference": 0.015, "mean_absolute_difference_as_percent_of_the_mean_size": 5.0, "mean_absolute_difference_in_changes_between_members_as_percent_of_their_mean_size": 3.6}, "RPBE against rev-vdW-DF2": {"on_each_member's_sign": {"agree": 2, "disagree": 0}, "on_each_pair's_order": {"agree": 1, "disagree": 0}, "mean_difference": 0.285, "mean_absolute_difference_as_percent_of_the_mean_size": 95.0, "mean_absolute_difference_in_changes_between_members_as_percent_of_their_mean_size": 10.7}}}, {"quantity": "the barrier, as the rise from the reactants to the highest of them, the top and the products, in eV", "methods_and_checks": ["Plane-wave PAW DFT. rev-vdW-DF2 made the structures and vibrations, from starts that learned potentials proposed, and r²SCAN+rVV10, optB88-vdW and RPBE are single points on those structures. optB88-vdW is close kin to rev-vdW-DF2, so their agreement shows little, and RPBE has no dispersion, so it binds large fragments too weakly. A star marks what is adsorbed. Each fragment is alone in its cell on a clean face, where a film that grows is crowded and rough. Energies are electronic, with no zero-point energy unless they say so. Against 15 barriers of small molecules on Ru, Rh, Ir and NiAl, derived from measurements (three are those of functionals that match molecular beams, one of them RPBE), the mean absolute error was 0.41 eV (46% of the mean size) in rev-vdW-DF2, 0.50 (55%) in r²SCAN+rVV10, 0.35 (39%) in optB88-vdW and 0.16 (18%) in RPBE. On average rev-vdW-DF2 put the 7 from the gas 0.56 eV (77%) too low, the 5 splittings on the surface 0.29 eV (31%) too low and the 3 recombinations 0.28 eV (22%) too high. In rev-vdW-DF2, 29 differences between them of over 0.2 eV (0.87 on average) were 58% off, and 86% had the right sign. So rev-vdW-DF2 missed our pass mark (0.2 eV and 25%, with differences under 50% off and 85% right in sign). RPBE met it. Trends between faces are barely tested. No measured case had a halogen, a precursor or a large ligand, or was on Mo or a silicide. In all 26 whole reactions that were checked against tabulated enthalpies (of metal halides, carbonyls and RuO₄), all four methods put the way from the gaseous precursor to the film too far uphill, by a mean 1.6 to 1.9 eV a molecule (47% to 57% of the mean size). Their spread doesn't show this error, and how it's shared among the steps is unknown."], "members": [{"member": "Al₃Ti(110)", "note": "Further bonds part past its top. The top has a moment in r²SCAN+rVV10 that differs from rev-vdW-DF2's by over 2 μB, so that energy may include the slab's own magnetism.", "rev-vdW-DF2": 0.74, "r²SCAN+rVV10": 0.68, "optB88-vdW": 0.74, "RPBE": 0.74}, {"member": "γ-TiAl(110)", "note": "Further bonds part past its top.", "rev-vdW-DF2": 0.72, "r²SCAN+rVV10": 0.74, "optB88-vdW": 0.73, "RPBE": 0.76}], "agreement": {"margin": 0.05, "all methods but RPBE": {"on_each_member's_sign": {"agree": 2, "disagree": 0}, "on_each_pair's_order": {"agree": 0, "disagree": 0, "too_close_to_tell": 1}}, "all methods": {"on_each_member's_sign": {"agree": 2, "disagree": 0}, "on_each_pair's_order": {"agree": 0, "disagree": 0, "too_close_to_tell": 1}}, "r²SCAN+rVV10 against rev-vdW-DF2": {"on_each_member's_sign": {"agree": 2, "disagree": 0}, "on_each_pair's_order": {"agree": 0, "disagree": 0, "too_close_to_tell": 1}, "mean_difference": -0.02, "mean_absolute_difference_as_percent_of_the_mean_size": 5.5, "mean_absolute_difference_in_changes_between_members_as_percent_of_their_mean_size": null}, "optB88-vdW against rev-vdW-DF2": {"on_each_member's_sign": {"agree": 2, "disagree": 0}, "on_each_pair's_order": {"agree": 0, "disagree": 0, "too_close_to_tell": 1}, "mean_difference": 0.005, "mean_absolute_difference_as_percent_of_the_mean_size": 0.7, "mean_absolute_difference_in_changes_between_members_as_percent_of_their_mean_size": null}, "RPBE against rev-vdW-DF2": {"on_each_member's_sign": {"agree": 2, "disagree": 0}, "on_each_pair's_order": {"agree": 0, "disagree": 0, "too_close_to_tell": 1}, "mean_difference": 0.02, "mean_absolute_difference_as_percent_of_the_mean_size": 2.7, "mean_absolute_difference_in_changes_between_members_as_percent_of_their_mean_size": null}}}]}